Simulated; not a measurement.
{"series": "A molecule breaks one of a surface atom's bonds (the etchant: HF; the proton's relay: a group of the surface; the surface: α-cristobalite SiO₂(101) with 4.9 single silanols per nm²; the site: 1; the atom's end groups at first: F; the kind of bond: one to the solid; the earlier steps' gas: HF)", "what_changes": "the number of earlier steps on that atom", "about": "These values are gathered from the members' own records, and the series may have further members that aren't given here. A pair of members is compared in the methods that have both. The methods disagree on it if two put it in opposite orders, each by more than any stated margin, and it's otherwise too close to tell if one is within that margin. Signs are counted likewise. A percentage is null where the mean size is within the margin. Agreement between methods doesn't show that they're right.", "quantities": [{"quantity": "the barrier from the lowest earlier minimum on the surface to the saddle, in eV"}, {"quantity": "the largest rise on the whole way from the reactants to the products, any desorption included, in eV"}, {"quantity": "the saddle's energy from the gas, in eV"}, {"quantity": "the adsorption energy, in eV", "methods_and_checks": ["Plane-wave PAW DFT on slabs in the DFT code, with no zero-point terms. A learned potential proposed the structures, r²SCAN+rVV10 converged them, and any other method is a single point on those. Where 17 saddles from the same search were set against experiments, mostly for small molecules on silicon and metals, r²SCAN+rVV10's energy from the gas was off by 0.38 eV on average (70% of their mean size), and too low in 16. Against seven measured activation energies of eliminations from silanes, halodisilanes and germanes in the gas, r²SCAN+rVV10 with zero-point terms was off by 0.18 eV on average (8%), and missed our mark on the changes between like reactions (0.28 eV off, or about 100% of their mean size). On those molecules ωB97M-V (7%) and CCSD(T) (5%) met our marks. The highest step of one atom's removal didn't predict the measured activation energies of eight whole etches of Si and SiO₂, and missed our mark. Three of those, all by halogens or their atoms, had a stage for which no path to a stable product was found, and the other five were off by 0.8 eV on average (about 80%). RPBE has no dispersion term, so can put a state that dispersion binds, as it does a large adsorbed molecule, far too high. The methods' agreement is therefore also counted without it. A value “on a cluster” is a hybrid's on the slab, corrected to the named method on a cluster that is cut from it, and so isn't independent of that hybrid's."], "agreement": {"margin": 0.03, "all methods but CCSD(T) on a cluster and RPBE": {"on_each_pair's_order": {"agree": 0, "disagree": 0, "too_close_to_tell": 3}}, "all methods": {"on_each_pair's_order": {"agree": 0, "disagree": 0, "too_close_to_tell": 3}}, "HSE06-D3(BJ) against r²SCAN+rVV10": {"on_each_pair's_order": {"agree": 1, "disagree": 0, "too_close_to_tell": 2}, "mean_difference": 0.0567, "mean_absolute_difference_as_percent_of_the_mean_size": 8.1}, "rev-vdW-DF2 against r²SCAN+rVV10": {"on_each_pair's_order": {"agree": 1, "disagree": 0, "too_close_to_tell": 2}, "mean_difference": 0.0533, "mean_absolute_difference_as_percent_of_the_mean_size": 7.7}, "ωB97M-V against r²SCAN+rVV10": {"on_each_pair's_order": {"agree": 0, "disagree": 0, "too_close_to_tell": 3}, "mean_difference": 0.0733, "mean_absolute_difference_as_percent_of_the_mean_size": 10.5}, "CCSD(T) on a cluster against r²SCAN+rVV10": {"on_each_pair's_order": {"agree": 0, "disagree": 0, "too_close_to_tell": 3}, "mean_difference": 0.09, "mean_absolute_difference_as_percent_of_the_mean_size": 12.9}, "RPBE against r²SCAN+rVV10": {"on_each_pair's_order": {"agree": 1, "disagree": 0, "too_close_to_tell": 2}, "mean_difference": 0.31, "mean_absolute_difference_as_percent_of_the_mean_size": 44.5}}}, {"quantity": "the reaction energy, in eV", "methods_and_checks": ["Plane-wave PAW DFT on slabs in the DFT code, with no zero-point terms. A learned potential proposed the structures, r²SCAN+rVV10 converged them, and any other method is a single point on those. Where 17 saddles from the same search were set against experiments, mostly for small molecules on silicon and metals, r²SCAN+rVV10's energy from the gas was off by 0.38 eV on average (70% of their mean size), and too low in 16. Against seven measured activation energies of eliminations from silanes, halodisilanes and germanes in the gas, r²SCAN+rVV10 with zero-point terms was off by 0.18 eV on average (8%), and missed our mark on the changes between like reactions (0.28 eV off, or about 100% of their mean size). On those molecules ωB97M-V (7%) and CCSD(T) (5%) met our marks. The highest step of one atom's removal didn't predict the measured activation energies of eight whole etches of Si and SiO₂, and missed our mark. Three of those, all by halogens or their atoms, had a stage for which no path to a stable product was found, and the other five were off by 0.8 eV on average (about 80%). RPBE has no dispersion term, so can put a state that dispersion binds, as it does a large adsorbed molecule, far too high. The methods' agreement is therefore also counted without it. A value “on a cluster” is a hybrid's on the slab, corrected to the named method on a cluster that is cut from it, and so isn't independent of that hybrid's."], "agreement": {"margin": 0.03, "all methods but CCSD(T) on a cluster and RPBE": {"on_each_pair's_order": {"agree": 2, "disagree": 0, "too_close_to_tell": 1}}, "all methods": {"on_each_pair's_order": {"agree": 0, "disagree": 2, "too_close_to_tell": 1}}, "HSE06-D3(BJ) against r²SCAN+rVV10": {"on_each_pair's_order": {"agree": 2, "disagree": 0, "too_close_to_tell": 1}, "mean_difference": 0.113, "mean_absolute_difference_as_percent_of_the_mean_size": 29.6}, "rev-vdW-DF2 against r²SCAN+rVV10": {"on_each_pair's_order": {"agree": 2, "disagree": 0, "too_close_to_tell": 1}, "mean_difference": 0.05, "mean_absolute_difference_as_percent_of_the_mean_size": 16.5}, "ωB97M-V against r²SCAN+rVV10": {"on_each_pair's_order": {"agree": 2, "disagree": 0, "too_close_to_tell": 1}, "mean_difference": 0.0667, "mean_absolute_difference_as_percent_of_the_mean_size": 17.4}, "CCSD(T) on a cluster against r²SCAN+rVV10": {"on_each_pair's_order": {"agree": 2, "disagree": 0, "too_close_to_tell": 1}, "mean_difference": 0.0867, "mean_absolute_difference_as_percent_of_the_mean_size": 22.6}, "RPBE against r²SCAN+rVV10": {"on_each_pair's_order": {"agree": 0, "disagree": 2, "too_close_to_tell": 1}, "mean_difference": 0.0867, "mean_absolute_difference_as_percent_of_the_mean_size": 78.3}}}]}